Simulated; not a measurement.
{"title": "Selective deposition: RuO₄ [ruthenium tetroxide] on a layer of the inhibitor Hacac [acetylacetone (enol)] on bare Cu(111)", "layer": {"each_molecule_binds_by": "Hacac → C₅H₇O₂* + ½ H₂", "molecules_in_the_full_cell": 4, "molecules_per_nm2": 2.7, "note": "The layer is taken as given here, whether or not it would form and last at a process's temperature."}, "notation": "A star marks what is bound to the surface, and an inhibitor's group is written as its formula in square brackets.", "series": [{"series": "Selective deposition: RuO₄ [ruthenium tetroxide] on a layer of Hacac [acetylacetone (enol)] on each surface", "what_changes": "the surface"}, {"series": "Selective deposition: each precursor on a layer of Hacac [acetylacetone (enol)] on bare Cu(111)", "what_changes": "the precursor"}, {"series": "Selective deposition: RuO₄ [ruthenium tetroxide] on a layer of each inhibitor on bare Cu(111)", "what_changes": "the inhibitor"}], "method": {"slab": "The slab was cut from the bulk crystal, with 4 atomic layers. The lowest 2 are held at the bulk's places. Its pattern was then repeated in a wider cell. Learned potentials proposed the layer's packing. For this record DFT relaxed all but the 54 held atoms of the slab's 164 (Cu₁₀₈C₂₀H₂₈O₈), in a periodic cell of 13.08 by 13.08 Å at 120° (1.48 nm²) that is 25 Å high. Those atoms and that height are the full layer's.", "dft": "Plane-wave PAW DFT, with a cutoff of 540 eV (around which the plane waves fade out), a 2×2 mesh of k-points shifted from Γ by 0.5 and 0.5 of a step, Gaussian smearing of 0.2 eV and a dipole correction. Each gas is one molecule in a box, at the same cutoff. Structures were converged on r²SCAN+rVV10's own forces, to 0.05 eV/Å, or at worst 0.1, unless a doubt says otherwise, by our optimiser, in which a learned potential only chooses the next point. Each energy is then a single point with a search for lower electronic states, magnetic ones included. The values in optB88-vdW and rev-vdW-DF2 are such single points on r²SCAN+rVV10's structures, and not those methods' own minima or saddles.", "search": "The structures were proposed by the potential PET-MAD (PET-MAD-S 1.6, learned from r²SCAN without spin), with D3(BJ) added. For binding, the whole precursor was dropped on the layer from up to 32 starts, and the lowest were briefly annealed with the layer. A reaction's own start counts as bound too, unless the potential's way in to it has a hump that would hinder it. A lower start behind such a hump is noted, or listed as a reaction if it binds by over 1.8 eV. Each search's energies count from the lowest, in DFT, of a few forms of the layer alone, among them any lower one that it had itself made. These reactions were searched, unless a note says otherwise: the sort that is fastest on the clean face and up to two others, at the roomiest places that the layer leaves, and the likeliest of a few sorts of attack on the inhibitor. For each, the precursor was lowered into the layer from up to 32 starts, held with its bonds half made, and annealed. The lowest structures were climbed to saddles, or scanned along those bonds. Where the top was low, the precursor was also drawn back out by stages, to look for a higher point on its way in. DFT then converged the best path's top and its products, but didn't follow the path between them. A saddle has a negative curvature in DFT along the reacting bonds, and may have soft unstable motions besides. Where none was reached, the top is a structure that springs held, without the springs' energy, which can lie above or below the true saddle. Where the way in has a top too, the values are for the one whose free energy at 500 K is estimated to be higher, and each rate takes whichever is higher by its own method and temperature. A second learned potential also annealed some of the best structures, and its structure is used where DFT found that clearly lower. A lower pose or path, or another reaction altogether, may exist.", "states": "All of these are r²SCAN+rVV10's, unless a key names another method. An atom's number is its place in the cell, and a bonded neighbour is any atom within about 1.3 times the sum of the covalent radii, which at a saddle can be a mere contact. Energies count from the surface before the step, with any arriving gas far away. Atoms' moments are Hirshfeld's. The dipole is the whole cell's, and is positive where its positive end is on top. The room above a site is the mean distance to the inhibitors' nearest heavy atom from points 1.5, 3 and 4.5 Å above it, each counted up to 6 Å. Positions are those of the precursor and the atoms that hold it, with the vacuum along +z.", "rates": "Rates are by transition-state theory, from each named method's energies on r²SCAN+rVV10's structures, with a value for each temperature. The spread is the range of the methods' logarithms. rev-vdW-DF2 and optB88-vdW are close kin, so their agreement shows little. Gases are ideal, with their translation, rigid rotation, symmetry number and spin. Vibrations from the clean face are r²SCAN+rVV10's harmonic ones for the same sort of state without the inhibitor, so they leave out any entropy that crowding takes. Estimated vibrations come from a rule of ours, which turns a gas's rigid motions into soft vibrations and is fitted to calculated ones, so their prefactors are only typical ones. On 919 calculated states, most of them outside that fit, it misses the free energy's thermal part by 12% on average (about 13-fold in a rate at 280 °C), and by far more with bulky ligands, so it's shifted to match a like calculated state where there is one. Every site is taken to cover 0.2 nm², to match the calculated one, to ignore its neighbours and to trap each molecule that strikes it while it's empty. Desorption follows from that by detailed balance. “At once” marks a constant over kT/h, about 10¹³ s⁻¹, where this theory fails and no spread is given. A reaction's rate is how fast an unreacted site is converted for good, if that were its only reaction. A product can fall back until its by-product leaves, or until a further step uses it up, which is assumed to take a second. Only the time that a site spends unreacted is counted, so a rate can exceed that step's. The rate includes the wait for a molecule, so it can't exceed the collisions, and methods that all reach that limit may still differ on the barrier. Tunnelling, other conformers and a weakly bound molecule's free gliding are left out, so the spread isn't the whole error. These are single steps on an ideal face, and not rates of growth."}, "known_errors": ["This method's transition states missed our check against measurements: r²SCAN+rVV10 put 18 of 19, mostly of small molecules on silicon and metals, lower against the gas than experiments do, and was off by 0.38 eV on average (76% of their mean size, or 3.7 decades in a rate at 250 °C), and rev-vdW-DF2 by 0.30 eV (59%). A second check judged r²SCAN+rVV10's mean errors by pass marks that we fixed beforehand. Its measurements are mostly of small molecules, and its desorptions mostly of weakly bound ones, near 200 K. The 55 free-energy barriers to desorption from metals were 22% off, mostly too high, which passes, but is no better than guessing one value for all (rev-vdW-DF2 was 30% off, mostly too low, and misses). Without Au and Ag r²SCAN+rVV10's error is 32%, which would miss. The 31 on bare oxides and graphite were 18% off, which passes (rev-vdW-DF2 was 29% off, and misses). The 20 prefactors of desorption were 1.5 decades off, mostly too high, which only just passes, but is no better than guessing one value for all. The 16 free-energy barriers to a first reaction on metals were 26% off, mostly too low, which misses (rev-vdW-DF2 was 26% off, mostly too low, and misses). The 14 free-energy barriers to a layer's decomposition on metals were 51% off, mostly too high, which misses, and is no better than guessing one value for all (rev-vdW-DF2 was 50% off, and misses). The worst was four times too high, in a perfect layer that left its fragments no free site, and 3 more layers gave no value. The 10 chances that a precursor reacts at a collision were 4.2 decades off, too high in 8, which misses, and is no better than guessing one value for all (rev-vdW-DF2 was 4.0 decades off, too high in 8, and misses). About half of those references are our estimates from the dose that saturates a face, whereas the calculation is for its best site. The 12 chances that H₂ or CH₄ reacts at a collision with a metal were 1.6 decades off, too high in 12, which passes (rev-vdW-DF2 was 1.0 decades off, too high in 10, and passes). The 43 full layers' densities were 27% off, which misses. On metals the outcome was right for 42 of 43 molecules that react on heating, and 18 of 27 that leave whole, which misses. Another 5 of its slowest cases hadn't ended. No rate was checked for a precursor of Mo, Ru or Hf, on a native oxide, or for any precursor on a layer.", "The layer is one packing in a small periodic cell, on an ideal slab, and a missing molecule repeats in every cell. A real layer has a range of gaps, and boundaries and dirt, and can spread aside to make room. A co-reactant can also change it, as by hydrolysing a silane's remaining ligands. So these numbers don't say whether a real film grows. No barrier in a layer has been checked against a measurement.", "Forty cases on layers were searched again, from another seed and with twice the effort. In r²SCAN+rVV10, 76 bound states moved by 0.06 eV on average (5% of the binding), and three were lower by 0.2 to 0.9 eV. 126 reactions' tops moved by 0.15 eV (13% of their mean distance from the gas's level): 12 were lower by 0.2 to 1.3 eV, and 14 higher by 0.2 to 1.0. So the fastest rate at 250 °C moved over a hundredfold on 17 of 75 faces. Both searches share their potentials and their rules for sites, and can miss the same path.", "Outside the rates, energies are electronic ones, extrapolated to no smearing, with no zero-point, thermal or entropy terms and no spin–orbit coupling. They hold for this slab and coverage, and the slab's size wasn't varied for this case.", "These are calculated steps on ideal slabs, and no forecast of whether or where a film grows, even where the methods agree. A rule that we built on such steps called 22 of 50 published cases of selective deposition rightly (44%), where always saying “no selectivity” gets 25."], "on_the_full_layer": {"the_layer_alone": {"room_above_the_roomiest_site_Å": 2.5, "work_function_eV": 3.07, "dipole_e_Å": 1.56}, "binding": {"doubts": ["Some of these results are doubtful; see the notes after them."], "value": {"quantity": "adsorption energy of the whole precursor, which is negative where it binds", "eV": {"r²SCAN+rVV10": -4.05, "optB88-vdW": -3.15, "rev-vdW-DF2": -2.95}, "agreement": "The slab's 3 methods with dispersion agree on the sign, and span 1.10 eV, or 27% of r²SCAN+rVV10's value."}, "held_by": "bonding of its O to the face's Cu and bonding of its Ru to the face's Cu", "shortest_distances_Å": {"its O to the face's Cu": 1.98}, "height_of_its_Ru_above_the_undisturbed_layer's_highest_heavy_atom_Å": -1.1, "bader_charge_of_the_bound_molecule_e": -2.18, "notes_on_the_results": {"doubts": ["The search moved inhibitors by up to 3.5 Å across the face, and the energies include that. No barrier to those moves was calculated, so the layer may block more than this shows."]}}, "reactions": [{"sort": "scission of its Ru–O bond", "equation": "RuO₄ → RuO₃* + O*", "outcome": "DFT converged a saddle, which in the learned potential leads from the whole precursor to the products.", "doubts": ["Some of these results are doubtful; see the notes after them."], "values": [{"quantity": "energy of the saddle, from the layer and the gas apart", "eV": {"r²SCAN+rVV10": -3.45, "optB88-vdW": -2.44, "rev-vdW-DF2": -2.26}, "agreement": "The slab's 3 methods with dispersion agree on the sign, and span 1.19 eV, or 34% of r²SCAN+rVV10's value."}, {"quantity": "barrier, from the bound precursor to the saddle", "eV": {"r²SCAN+rVV10": 0.6, "optB88-vdW": 0.71, "rev-vdW-DF2": 0.69}, "agreement": "The slab's 3 methods with dispersion span 0.11 eV, or 18% of r²SCAN+rVV10's value."}, {"quantity": "that top less the same reaction's on the clean face, each from its own reactants apart, in its own cell and at its own best site, which needn't be the same one", "eV": {"r²SCAN+rVV10": -0.64, "optB88-vdW": -0.54, "rev-vdW-DF2": -0.47}, "agreement": "The slab's 3 methods with dispersion agree on the sign, and span 0.17 eV, or 27% of r²SCAN+rVV10's value."}, {"quantity": "reaction energy with all the products on the surface, from the layer and the gas apart", "eV": {"r²SCAN+rVV10": -3.6, "optB88-vdW": -2.55, "rev-vdW-DF2": -2.37}, "agreement": "The slab's 3 methods with dispersion agree on the sign, and span 1.23 eV, or 34% of r²SCAN+rVV10's value."}], "states": [{"state": "the reaction's top", "energy_eV": -3.45, "lengths_Å": {"Ru165–O167": 2.43, "Ru165–Cu87": 2.84, "O167–Cu97": 1.94}, "height_of_its_Ru_above_the_undisturbed_layer's_highest_heavy_atom_Å": -1.5, "bonded_neighbours_Å": {"Cu87": "O166 2.01, 9 Cu at 2.46 to 2.60, Ru165 2.84", "Cu97": "O167 1.94, 9 Cu at 2.45 to 2.64", "Ru165": "O168 1.70, O169 1.84, O166 1.89, Cu92 2.49, Cu88 2.72, Cu87 2.84", "O167": "Cu96 1.91, Cu97 1.94, Cu92 1.96"}, "bader_charges_e": {"Cu87": 0.23, "Cu97": 0.24, "Ru165": 1.52, "O167": -1.06}, "moments_muB": {"cell": 1.57, "Cu87": 0.01, "Cu97": 0.0, "Ru165": 1.03, "O167": 0.05}, "work_function_eV": 3.51, "dipole_e_Å": 1.18}, {"state": "the products on the surface", "energy_eV": -3.6, "lengths_Å": {"Ru165–O167": 3.22, "Ru165–Cu87": 2.64, "O167–Cu97": 1.86}, "height_of_its_Ru_above_the_undisturbed_layer's_highest_heavy_atom_Å": -1.4, "bonded_neighbours_Å": {"Cu87": "O166 2.02, 9 Cu at 2.41 to 2.63, Ru165 2.64", "Cu97": "O167 1.86, 9 Cu at 2.43 to 2.64", "Ru165": "O168 1.70, O169 1.86, O166 1.88, Cu92 2.57, Cu87 2.64, Cu88 2.69", "O167": "Cu97 1.86, Cu96 1.87, Cu92 1.91"}, "bader_charges_e": {"Cu87": 0.18, "Cu97": 0.25, "Ru165": 1.36, "O167": -1.03}, "moments_muB": {"cell": 1.22, "Cu87": 0.01, "Cu97": 0.0, "Ru165": 0.76, "O167": 0.01}, "work_function_eV": 3.47, "dipole_e_Å": 1.21}], "positions_Å": {"the reaction's top": "Cu87 2.85 2.47 12.14; Cu88 5.08 3.80 12.23; Cu91 2.84 -0.02 12.23; Cu92 5.13 1.30 11.95; Cu96 5.02 -1.27 12.16; Cu97 7.28 -0.05 12.24; Ru165 4.66 2.06 14.27; O166 3.03 1.27 13.74; O167 5.69 0.06 13.36; O168 5.65 1.77 15.63; O169 4.19 3.81 14.00"}, "notes_on_the_results": {"doubts": ["The search moved inhibitors by up to 1.9 Å across the face, and the energies include that. No barrier to those moves was calculated, so the layer may block more than this shows."]}}], "not_searched": ["No further reaction was searched, since in the learned potential the precursor reacts freely with the face itself."], "note_on_the_rates": "The bound precursor hardly leaves at these temperatures, so its metal is taken up however slowly it then reacts.", "rates": {"celsius": [150, 250, 350], "gas_pressure_Pa": 10, "log10_collisions_with_a_site_per_second": [4.3, 4.3, 4.2], "the_whole_molecule": {"vibrations": "estimated", "entropy_of_adsorption_J_per_mol_K_at_250_C_and_1_bar": -172, "desorption": {"log10_prefactor_per_second_at_250_C": 17.0, "arrhenius_activation_energy_eV_at_250_C": {"r²SCAN+rVV10": 4.04, "rev-vdW-DF2": 2.94, "optB88-vdW": 3.14}, "log10_rate_constant_per_second": {"r²SCAN+rVV10": [-31.1, -21.9, -15.7], "rev-vdW-DF2": [-18.0, -11.3, -6.7], "optB88-vdW": [-20.4, -13.2, -8.4], "spread": [13.1, 10.6, 9.0]}}, "log10_share_of_sites_taken_if_it_did_not_react": {"r²SCAN+rVV10": [0.0, 0.0, 0.0], "rev-vdW-DF2": [0.0, 0.0, 0.0], "optB88-vdW": [0.0, 0.0, 0.0], "spread": [0.0, 0.0, 0.0]}}, "reactions": [{"equation": "RuO₄ → RuO₃* + O*", "note": "By r²SCAN+rVV10 at 150 °C its product mostly falls back, so its rate rests on the assumed further step, and would be higher if that is quicker.", "vibrations": "from the clean face and estimated", "over_its_transition_state_from_the_bound_molecule": {"log10_prefactor_per_second_at_250_C": 13.2, "arrhenius_activation_energy_eV_at_250_C": {"r²SCAN+rVV10": 0.65, "rev-vdW-DF2": 0.73, "optB88-vdW": 0.76}, "log10_rate_constant_per_second": {"r²SCAN+rVV10": [5.5, 6.9, 8.0], "rev-vdW-DF2": [4.5, 6.1, 7.3], "optB88-vdW": [4.2, 5.9, 7.1], "spread": [1.3, 1.0, 0.9]}}, "log10_reverse_rate_constant_per_second": {"r²SCAN+rVV10": [10.7, 11.0, 11.3], "rev-vdW-DF2": [11.2, 11.4, 11.6], "optB88-vdW": [11.2, 11.4, 11.6], "spread": [0.5, 0.4, 0.3]}, "log10_rate_of_first_reaching_its_product_per_site_per_second": {"r²SCAN+rVV10": [4.3, 4.3, 4.2], "rev-vdW-DF2": [4.1, 4.2, 4.2], "optB88-vdW": [3.9, 4.2, 4.2], "spread": [0.4, 0.1, 0.0]}, "log10_rate_per_site_per_second": {"r²SCAN+rVV10": [-5.2, -4.1, -3.3], "rev-vdW-DF2": [-6.7, -5.3, -4.3], "optB88-vdW": [-7.0, -5.5, -4.5], "spread": [1.8, 1.4, 1.2]}}]}}, "on_the_layer_with_one_molecule_missing": {"the_layer_alone": {"room_above_the_roomiest_site_Å": 4.1, "work_function_eV": 3.22, "dipole_e_Å": 1.43}, "binding": {"doubts": ["Some of these results are doubtful; see the notes after them."], "value": {"quantity": "adsorption energy of the whole precursor, which is negative where it binds", "eV": {"r²SCAN+rVV10": -4.04, "optB88-vdW": -3.13, "rev-vdW-DF2": -2.96}, "agreement": "The slab's 3 methods with dispersion agree on the sign, and span 1.08 eV, or 27% of r²SCAN+rVV10's value."}, "held_by": "bonding of its O to the face's Cu and bonding of its Ru to the face's Cu", "shortest_distances_Å": {"its O to the face's Cu": 1.97}, "height_of_its_Ru_above_the_undisturbed_layer's_highest_heavy_atom_Å": -1.1, "bader_charge_of_the_bound_molecule_e": -2.13, "notes_on_the_results": {"doubts": ["The search moved inhibitors by up to 2.5 Å across the face, and the energies include that. No barrier to those moves was calculated, so the layer may block more than this shows."]}}, "reactions": [{"sort": "scission of its Ru–O bond", "equation": "RuO₄ → RuO₃* + O*", "outcome": "DFT converged a saddle, which in the learned potential leads from the whole precursor to the products. On the way in between the inhibitors, the potential found no hump that lay above both its own top of the reaction and a level 1.1 eV under the gas.", "values": [{"quantity": "energy of the saddle, from the layer and the gas apart", "eV": {"r²SCAN+rVV10": -3.4, "optB88-vdW": -2.45, "rev-vdW-DF2": -2.29}, "agreement": "The slab's 3 methods with dispersion agree on the sign, and span 1.11 eV, or 33% of r²SCAN+rVV10's value."}, {"quantity": "barrier, from the bound precursor to the saddle", "eV": {"r²SCAN+rVV10": 0.64, "optB88-vdW": 0.68, "rev-vdW-DF2": 0.67}, "agreement": "The slab's 3 methods with dispersion span 0.04 eV, or 6% of r²SCAN+rVV10's value."}, {"quantity": "that top less the same reaction's on the clean face, each from its own reactants apart, in its own cell and at its own best site, which needn't be the same one", "eV": {"r²SCAN+rVV10": -0.59, "optB88-vdW": -0.55, "rev-vdW-DF2": -0.5}, "agreement": "The slab's 3 methods with dispersion agree on the sign, and span 0.09 eV, or 15% of r²SCAN+rVV10's value."}, {"quantity": "reaction energy with all the products on the surface, from the layer and the gas apart", "eV": {"r²SCAN+rVV10": -3.51, "optB88-vdW": -2.51, "rev-vdW-DF2": -2.36}, "agreement": "The slab's 3 methods with dispersion agree on the sign, and span 1.15 eV, or 33% of r²SCAN+rVV10's value."}], "states": [{"state": "the reaction's top", "energy_eV": -3.4, "lengths_Å": {"Ru151–O153": 2.63, "Ru151–Cu105": 2.59, "O153–Cu97": 1.88}, "height_of_its_Ru_above_the_undisturbed_layer's_highest_heavy_atom_Å": -1.5, "bonded_neighbours_Å": {"Cu97": "O153 1.88, 9 Cu at 2.44 to 2.64", "Cu105": "O152 1.95, 9 Cu at 2.36 to 2.62, Ru151 2.59", "Ru151": "O154 1.70, O155 1.86, O152 1.89, Cu105 2.59, Cu101 2.61, Cu104 2.69", "O153": "Cu97 1.88, Cu101 1.92, Cu102 1.92"}, "bader_charges_e": {"Cu97": 0.25, "Cu105": 0.18, "Ru151": 1.45, "O153": -1.04}, "moments_muB": {"cell": 1.51, "Cu97": 0.0, "Cu105": 0.02, "Ru151": 0.92, "O153": 0.03}, "work_function_eV": 3.68, "dipole_e_Å": 1.04}, {"state": "the products on the surface", "energy_eV": -3.51, "lengths_Å": {"Ru151–O153": 3.62, "Ru151–Cu105": 2.57, "O153–Cu97": 1.87}, "height_of_its_Ru_above_the_undisturbed_layer's_highest_heavy_atom_Å": -1.4, "bonded_neighbours_Å": {"Cu97": "O153 1.87, 9 Cu at 2.44 to 2.66", "Cu105": "O152 2.00, 9 Cu at 2.44 to 2.66, Ru151 2.57", "Ru151": "O154 1.68, O152 1.87, O155 1.89, Cu105 2.57, Cu104 2.59, Cu85 2.92", "O153": "Cu97 1.87, Cu101 1.88, Cu102 1.88"}, "bader_charges_e": {"Cu97": 0.26, "Cu105": 0.17, "Ru151": 1.33, "O153": -1.04}, "moments_muB": {"cell": 0.89, "Cu97": 0.0, "Cu105": 0.01, "Ru151": 0.56, "O153": 0.0}, "work_function_eV": 3.67, "dipole_e_Å": 1.05}], "positions_Å": {"the reaction's top": "Cu85 9.45 -6.32 12.28; Cu97 7.20 0.03 12.24; Cu101 7.23 -2.57 12.21; Cu102 9.51 -1.24 12.20; Cu104 7.27 -5.04 12.22; Cu105 9.53 -3.80 11.95; Cu106 11.63 -2.54 12.23; Ru151 8.37 -3.70 14.27; O152 10.08 -3.14 13.71; O153 7.99 -1.25 13.37; O154 7.37 -3.19 15.55; O155 8.40 -5.50 13.84"}}], "not_searched": ["No further reaction was searched, since in the learned potential the precursor reacts freely with the face itself."], "note_on_the_rates": "The bound precursor hardly leaves at these temperatures, so its metal is taken up however slowly it then reacts.", "rates": {"celsius": [150, 250, 350], "gas_pressure_Pa": 10, "log10_collisions_with_a_site_per_second": [4.3, 4.3, 4.2], "the_whole_molecule": {"vibrations": "estimated", "entropy_of_adsorption_J_per_mol_K_at_250_C_and_1_bar": -172, "desorption": {"log10_prefactor_per_second_at_250_C": 17.0, "arrhenius_activation_energy_eV_at_250_C": {"r²SCAN+rVV10": 4.03, "rev-vdW-DF2": 2.94, "optB88-vdW": 3.11}, "log10_rate_constant_per_second": {"r²SCAN+rVV10": [-31.0, -21.8, -15.6], "rev-vdW-DF2": [-18.1, -11.3, -6.8], "optB88-vdW": [-20.1, -13.0, -8.2], "spread": [12.9, 10.5, 8.8]}}, "log10_share_of_sites_taken_if_it_did_not_react": {"r²SCAN+rVV10": [0.0, 0.0, 0.0], "rev-vdW-DF2": [0.0, 0.0, 0.0], "optB88-vdW": [0.0, 0.0, 0.0], "spread": [0.0, 0.0, 0.0]}}, "reactions": [{"equation": "RuO₄ → RuO₃* + O*", "note": "By r²SCAN+rVV10 at 150 °C its product mostly falls back, so its rate rests on the assumed further step, and would be higher if that is quicker, as when its parts move apart on the metal or one of them desorbs.", "vibrations": "from the clean face and estimated", "over_its_transition_state_from_the_bound_molecule": {"log10_prefactor_per_second_at_250_C": 13.2, "arrhenius_activation_energy_eV_at_250_C": {"r²SCAN+rVV10": 0.69, "rev-vdW-DF2": 0.71, "optB88-vdW": 0.73}, "log10_rate_constant_per_second": {"r²SCAN+rVV10": [5.0, 6.5, 7.6], "rev-vdW-DF2": [4.7, 6.3, 7.4], "optB88-vdW": [4.5, 6.2, 7.3], "spread": [0.5, 0.3, 0.3]}}, "log10_reverse_rate_constant_per_second": {"r²SCAN+rVV10": [11.1, 11.4, 11.5], "rev-vdW-DF2": [11.7, 11.8, 11.9], "optB88-vdW": [11.8, 11.9, 12.0], "spread": [0.7, 0.5, 0.5]}, "log10_rate_of_first_reaching_its_product_per_site_per_second": {"r²SCAN+rVV10": [4.2, 4.3, 4.2], "rev-vdW-DF2": [4.2, 4.2, 4.2], "optB88-vdW": [4.1, 4.2, 4.2], "spread": [0.1, 0.1, 0.0]}, "log10_rate_per_site_per_second": {"r²SCAN+rVV10": [-6.1, -4.8, -3.9], "rev-vdW-DF2": [-7.0, -5.5, -4.5], "optB88-vdW": [-7.2, -5.7, -4.7], "spread": [1.1, 0.9, 0.8]}}]}}, "run_times": ["annealing of the layer with the learned potential PET-MAD and D3(BJ), 2 runs (150 to 164 atoms): 570 to 746 s each on 16 vCPUs (AMD EPYC).", "search for the precursor's poses on the layer with the learned potential PET-MAD and D3(BJ), 2 runs (155 to 169 atoms): 1,107 to 1,617 s each on 16 vCPUs (AMD EPYC).", "search for the precursor's reaction in the layer with the learned potential PET-MAD and D3(BJ), 2 runs (155 to 169 atoms): 3,818 to 3,839 s each on 16 vCPUs (AMD EPYC).", "r²SCAN+rVV10 relaxation of a molecule in the DFT code, with the learned potential PET-MAD choosing the steps (5 atoms): 27 s on 8 vCPUs (AMD EPYC).", "r²SCAN+rVV10 single point of a molecule in the DFT code, with a search for lower electronic states (5 atoms): 35 s on 8 vCPUs (AMD EPYC).", "r²SCAN+rVV10 relaxation, with the learned potential PET-MAD choosing the steps, 9 runs (150 to 169 atoms): 105 to 752 s each on 16 vCPUs (AMD EPYC, Intel Xeon).", "anneals by molecular dynamics, and relaxations with a learned potential, and not DFT, 4 runs (155 to 169 atoms): 126 to 161 s each on one shared H100.", "r²SCAN+rVV10 single point, with a search for lower electronic states, 8 runs (150 to 169 atoms): 941 to 2,102 s each on 16 vCPUs (AMD EPYC).", "r²SCAN+rVV10 search for a saddle in the DFT code, with the learned potential PET-MAD choosing the steps, 4 runs (155 to 169 atoms): 441 to 614 s each on 16 vCPUs (AMD EPYC).", "r²SCAN+rVV10 search for a saddle in the DFT code, with the learned potential PET-MAD choosing the steps, 2 runs (155 to 169 atoms): 843 to 2,014 s each on 32 vCPUs (AMD EPYC, Intel Xeon).", "r²SCAN+rVV10 single point, with a search for lower electronic states, 4 runs (155 to 169 atoms): 489 to 1,345 s each on 32 vCPUs (AMD EPYC, Intel Xeon).", "r²SCAN+rVV10 relaxation, with the learned potential PET-MAD choosing the steps, 2 runs (155 to 169 atoms): 978 to 1,100 s each on 32 vCPUs (AMD EPYC).", "rev-vdW-DF2 single point, with a search for lower electronic states, 4 runs (150 to 169 atoms): 411 to 982 s each on 16 vCPUs (AMD EPYC, Intel Xeon).", "optB88-vdW single point, with a search for lower electronic states, 4 runs (150 to 169 atoms): 675 to 1,105 s each on 16 vCPUs (AMD EPYC, Intel Xeon).", "rev-vdW-DF2 single point of a molecule in the DFT code, with a search for lower electronic states (5 atoms): 14 s on 8 vCPUs (AMD EPYC).", "optB88-vdW single point of a molecule in the DFT code, with a search for lower electronic states (5 atoms): 13 s on 8 vCPUs (AMD EPYC).", "rev-vdW-DF2 single point, with a search for lower electronic states, 4 runs (155 to 169 atoms): 484 to 704 s each on 32 vCPUs (AMD EPYC).", "optB88-vdW single point, with a search for lower electronic states, 4 runs (155 to 169 atoms): 598 to 1,202 s each on 32 vCPUs (AMD EPYC, Intel Xeon)."]}